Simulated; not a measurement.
{"formula": "CsAgF3", "space_group": "I4/mcm", "property": "Bader charges", "method": {"name": "r²SCAN, with Bader's analysis of the density", "program": "our DFT code", "known_error": "In our tests on over 100 crystals, our DFT code's and VASP's mean charges of an element differed by 0.01 e in the median, and by about 0.3 e at most, in perchlorates, where our DFT code's match a calculation with all the electrons."}, "notes": ["A Bader charge is not an oxidation state: in a salt it's usually smaller, and in an alloy it also counts how the atoms share the space.", "Our own script averages the atoms' charges, and gives any maximum of the density on a bond between two like atoms of a non-metal or metalloid to those atoms.", "The remaining notes are on the crystal's structure and ground state.", "r²SCAN can choose the wrong magnetic order, or give one to a crystal that really has none."], "caution": "The crystal's structure or ground state is in some doubt; see the notes after the results.", "values": {"mean_charges_e": {"Cs": 0.92, "Ag": 1.22, "F": -0.72}, "mean_basin_volumes_Å3": {"Cs": 31.7, "Ag": 14.9, "F": 14.2}}, "structure": {"cell": {"a": 6.451, "c": 8.585}, "sites": [["Cs", "4a", 0, 0, 0.25], ["Ag", "4d", 0, 0.5, 0], ["F", "4b", 0, 0.5, 0.25], ["F", "8h", 0.2279, 0.7279, 0]], "relaxed_in": "r²SCAN", "starting_structure": "a measured one from the Crystallography Open Database"}, "ground_state": {"method": "r²SCAN", "program": "our DFT code", "energy_above_hull_meV_per_atom": 0, "magnetic_order": "antiferromagnetic"}, "notes_on_the_results": {"notes": ["The remaining notes are on the crystal's structure and ground state.", "Without a U, the gap in r²SCAN of a compound with moments on an open d shell can be several times too narrow."]}, "run_times": {"this_property": ["Our DFT code, r²SCAN single point with Bader charges (20 atoms, 256 k-points, spin-polarised): 27 s on 16 vCPUs (AMD EPYC)."]}}